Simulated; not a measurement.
{"series": "Ru(CO)4*, on the clean faces of conductors", "what_changes": "the face", "about": "These values are gathered from the members' own records, and the series may have further members that aren't given here. A pair of members is compared in the methods that have both. The methods disagree on it if two put it in opposite orders, each by more than any stated margin, and it's otherwise too close to tell if one is within that margin. Signs are counted likewise. A percentage is null where the mean size is within the margin. Agreement between methods doesn't show that they're right.", "quantities": [{"quantity": "the energy of Ru(CO)4(g) → Ru(CO)4*, in eV", "methods_and_checks": ["Plane-wave PAW DFT. rev-vdW-DF2 made the structures and vibrations, from starts that learned potentials proposed, and r²SCAN+rVV10, optB88-vdW and RPBE are single points on those structures. optB88-vdW is close kin to rev-vdW-DF2, so their agreement shows little, and RPBE has no dispersion, so it binds large fragments too weakly. A star marks what is adsorbed. Each fragment is alone in its cell on a clean face, where a film that grows is crowded and rough. Energies are electronic, with no zero-point energy unless they say so. Against 9 binding energies of H, O and small molecules on Ru, Rh and Ir, derived from measurements, the mean absolute error was 0.33 eV (29% of the mean size) in rev-vdW-DF2, 0.49 (43%) in r²SCAN+rVV10, 0.33 (29%) in optB88-vdW and 0.29 (25%) in RPBE. In rev-vdW-DF2, all of them were too strong. RPBE's error is mostly that of NH₃ and two alkanes, which it binds too weakly or not at all. In rev-vdW-DF2, 7 differences between them of over 0.2 eV (0.61 on average) were 25% off, and 100% had the right sign. So rev-vdW-DF2 missed our pass mark (0.2 eV and 25%, with differences under 50% off and 85% right in sign). Trends between faces are barely tested. No measured case had a halogen, a precursor or a large ligand, or was on Mo or a compound. In all 26 whole reactions that were checked against tabulated enthalpies (of metal halides, carbonyls and RuO₄), all four methods put the way from the gaseous precursor to the film too far uphill, by a mean 1.6 to 1.9 eV a molecule (47% to 57% of the mean size). Their spread doesn't show this error, and how it's shared among the steps is unknown."], "members": [{"member": "CsCl-type RuSi(110)", "rev-vdW-DF2": -3.34, "r²SCAN+rVV10": -3.69, "optB88-vdW": -3.24, "RPBE": -1.85}, {"member": "Ru(0001)", "note": "It has a ligand that touches its Ru only by another atom than the usual C, which is 2.64 Å away. In DFT 1 of its 5 starts didn't stay whole, and the lowest of those became Ru(CO)3* + CO*, so this minimum may be a high and short-lived one, whose energy is no guide to how strongly the face binds it.", "rev-vdW-DF2": -4.19, "r²SCAN+rVV10": -4.85, "optB88-vdW": -3.91, "RPBE": -2.11}, {"member": "RuAl(100)", "rev-vdW-DF2": -3.08, "r²SCAN+rVV10": -3.14, "optB88-vdW": -3.11, "RPBE": -1.97}, {"member": "RuAl(110)", "note": "It has a ligand that touches its Ru only by another atom than the usual C, which is 2.55 Å away. It has a ligand that touches its Ru only by another atom than the usual C, which is 2.88 Å away. It is 0.19 eV higher in rev-vdW-DF2 in the lowest pose found with no bond past the usual limit.", "rev-vdW-DF2": -5.31, "r²SCAN+rVV10": -6.19, "optB88-vdW": -4.97, "RPBE": -3.1}], "agreement": {"margin": 0.05, "all methods but RPBE": {"on_each_member's_sign": {"agree": 4, "disagree": 0}, "on_each_pair's_order": {"agree": 6, "disagree": 0}}, "all methods": {"on_each_member's_sign": {"agree": 4, "disagree": 0}, "on_each_pair's_order": {"agree": 5, "disagree": 1}}, "r²SCAN+rVV10 against rev-vdW-DF2": {"on_each_member's_sign": {"agree": 4, "disagree": 0}, "on_each_pair's_order": {"agree": 6, "disagree": 0}, "mean_difference": -0.488, "mean_absolute_difference_as_percent_of_the_mean_size": 12.2, "mean_absolute_difference_in_changes_between_members_as_percent_of_their_mean_size": 36.7}, "optB88-vdW against rev-vdW-DF2": {"on_each_member's_sign": {"agree": 4, "disagree": 0}, "on_each_pair's_order": {"agree": 6, "disagree": 0}, "mean_difference": 0.172, "mean_absolute_difference_as_percent_of_the_mean_size": 4.7, "mean_absolute_difference_in_changes_between_members_as_percent_of_their_mean_size": 17.1}, "RPBE against rev-vdW-DF2": {"on_each_member's_sign": {"agree": 4, "disagree": 0}, "on_each_pair's_order": {"agree": 5, "disagree": 1}, "mean_difference": 1.72, "mean_absolute_difference_as_percent_of_the_mean_size": 43.3, "mean_absolute_difference_in_changes_between_members_as_percent_of_their_mean_size": 51.6}}}]}